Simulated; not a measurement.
{"formula": "Cr3PdP4", "space_group": "Pm", "property": "a calculation that gave no result", "of": {"calculation": "magnetocrystalline anisotropy", "settings": {"functional": "r2SCAN", "self-consistent": false}}, "method": {"name": "magnetocrystalline anisotropy, for the crystal as relaxed in r²SCAN", "program": "dft"}, "notes": ["The remaining notes are on the crystal's structure and ground state.", "r²SCAN puts the magnetic metals Cr, Fe and Co too low in energy beside many of their compounds, so one that has been made can seem unstable, most of all where that element is among its competing phases.", "r²SCAN can give a metal moments that are too large, or that the real one lacks, and can choose the wrong order."], "caution": "The crystal's structure or ground state is in some doubt; see the notes after the results.", "structure": {"cell": {"a": 5.387, "b": 3.445, "c": 6.035, "beta": 90.18}, "sites": [["Cr", "1a", 0, 0, 0], ["Cr", "1a", 0.4983, 0, 0.9256], ["Cr", "1b", 0.5167, 0.5, 0.5219], ["Pd", "1b", 0.0154, 0.5, 0.4125], ["P", "1a", 0.3245, 0, 0.2883], ["P", "1a", 0.7933, 0, 0.6457], ["P", "1b", 0.2199, 0.5, 0.8029], ["P", "1b", 0.686, 0.5, 0.1387]], "relaxed_in": "r²SCAN", "starting_structure": "a guess, made by putting other elements into another crystal's structure, and relaxing or resizing it with learned potentials"}, "ground_state": {"method": "r²SCAN", "program": "dft", "energy_above_hull_meV_per_atom": 80, "magnetic_order": "ferrimagnetic", "kind_of_order_is_decided_in_this_method": false}, "notes_on_the_results": {"notes": ["The anisotropy is not settled, since the spins' response to spin–orbit coupling comes out unstable. An unstable response may be the method's fault, or the calculated collinear order may be no minimum.", "The remaining notes are on the crystal's structure and ground state.", "The magnetic order is undecided, since the lowest states are too close to rank with confidence.", "Against the structure on which the magnetic orders were first compared, the lowest one's relaxation strains the crystal by up to 1.5% and shifts atoms by up to 0.06 Å."]}, "run_times": {"this_calculation": ["r²SCAN single point with force-theorem magnetic anisotropy, stopped by an error, 3 runs (8 atoms, 360 k-points, spin-polarised): 57 s to 1.8 min each on 16 vCPUs, summing to 3.8 min."]}}